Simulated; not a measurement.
{"formula": "Y6SeO12", "space_group": "R-3", "property": "point defect", "of": {"defect": "C on O's site", "site": ["O", "18f", 0.0337, 0.2266, 0.4033]}, "method": {"name": "DD-RSH-CAM supercell at one k-point, with the atoms held where r²SCAN left them after a search in PBEsol, and corrected for its size", "program": "VASP 6.6.1, with our DFT code for the band gap and the permittivities, and pydefect 0.10.1 for the correction", "known_error": "Four deep acceptors' levels were 0.4 to 1.2 eV deeper than measured."}, "notes": ["In our tests on nine oxides of Zn, Cd or main-group metals, DD-RSH-CAM's gap was always wider than the measured one, by 0.7 eV on average. So this gap may be too wide, and levels may lie nearer one edge or both than is given.", "The remaining notes are on the crystal's structure and ground state.", "The gap in r²SCAN is typically 20 to 30% too narrow, by our tests."], "caution": "Some of these results are doubtful; see the notes after them.", "values": {"host_band_gap_eV": 5.42, "stable_charges": null, "transition_levels": [{"charges": "+4/+2", "above_valence_band_eV": 2.8, "below_conduction_band_eV": 2.62}, {"charges": "+2/0", "above_valence_band_eV": 3.18, "below_conduction_band_eV": 2.25}, {"charges": "0/-1", "above_valence_band_eV": null, "below_conduction_band_eV": null}]}, "structure": {"cell": {"a": 9.664, "c": 9.29}, "sites": [["Y", "18f", 0.045, 0.2554, 0.6456], ["Se", "3a", 0, 0, 0], ["O", "18f", 0.0337, 0.2266, 0.4033], ["O", "18f", 0.0436, 0.1772, 0.8925]], "relaxed_in": "r²SCAN", "starting_structure": "a guess, made by putting other elements into another crystal's structure, and relaxing or resizing it with learned potentials"}, "ground_state": {"method": "r²SCAN", "program": "our DFT code", "energy_above_hull_meV_per_atom": 8, "magnetic_order": "none"}, "notes_on_the_results": {"notes": ["Charges from +4 to −2 were calculated, in a supercell of 76 atoms whose images lie 9.7 Å apart. There, at one mean-value k-point, away from Γ, VASP relaxed 26 defect structures with PBEsol, and then, with r²SCAN, the best at each charge that the defect held. A relaxation stops, often at its first step in the second functional, once it is predicted to gain under 4 meV more in the first or 8 meV in the second, and that gain is counted. One that runs out of steps may have up to 50 meV left. The size correction (after Kumagai and Oba) uses a static permittivity of 14.3 to 15.6 by axis. Of two sites it is on the one that is lowest at a charge of −2, by 0.84 eV in PBEsol. Its other charges were started only there, and on another site its levels may differ.", "VASP then ran DD-RSH-CAM on seven of the defect's structures and on the perfect cell, with the atoms held. Those are the states that were stable in r²SCAN or might become so, and the hybrid hasn't tested any other charge. The valence-band top is the perfect cell's highest level, moved by r²SCAN's step from its k-point to the true top, and the gap of 5.4 eV is DD-RSH-CAM's by our DFT code. DD-RSH-CAM's share of exact exchange falls from 100% at short range to 25% at long range, which is the inverse of the crystal's electronic permittivity, and is half way between at 0.3 Å.", "The study in r²SCAN has these doubts. At a charge of −1, but for the move of the conduction-band bottom to HSE06's, electrons are bound hardly more deeply than in the perfect crystal, if at all, and may lie on the host. So that charge isn't counted. Whether a charge more negative than 0 is stable isn't known, since that turns on an energy that this method can't give. The hybrid ran only on its structures, so a level beside a charge of −1 isn't settled here either.", "As the Fermi level rises through the gap, the defect's charge seems to go from +4 to +2, then 0, then −1. (+4/+2) lies 2.80 eV above the valence-band top and 2.62 eV below the conduction-band bottom. It takes more than one electron at once (negative U), and there the charge +3 lies 0.47 eV higher. (+2/0) lies 3.18 eV above the valence-band top and 2.25 eV below the conduction-band bottom. It takes more than one electron at once (negative U), and there the charge +1 lies 0.67 eV higher. (0/−1) isn't settled, and came out 4.02 eV above the valence-band top and 1.40 eV below the conduction-band bottom.", "Counting from the valence-band top, the study from r²SCAN's energies, in HSE06's gap of 3.9 eV, has (+4/+2) at 1.78 eV; (+2/0) at 2.13 eV; (0/−1) at 2.85 eV. That puts (+4/+2) 2.13 eV, (+2/0) 1.79 eV and (0/−1) 1.07 eV below HSE06's conduction-band bottom. Not all of that study's levels are settled.", "At a charge of −1, with one unpaired electron and 75% of the atoms' spin on three O and one Se, it has 2 O at 1.28 to 1.36 Å, where O had 4 Y at 2.17 to 2.27 Å (of which 4 Y are now 2.43 to 3.91 Å away), and lies 1.5 Å off the site, and one O atom has moved 0.9 Å towards the defect's site. At a charge of 0, it has 2 O at 1.28 to 1.37 Å, where O had 4 Y at 2.17 to 2.27 Å (of which 4 Y are now 2.43 to 3.87 Å away), and lies 1.5 Å off the site, and one O atom has moved 0.9 Å towards the defect's site. At a charge of +2, it has 2 O at 1.29 to 1.37 Å, where O had 4 Y at 2.17 to 2.27 Å (of which 4 Y are now 2.42 to 3.96 Å away), and lies 1.6 Å off the site, and one O atom has moved 0.8 Å towards the defect's site. At a charge of +4, it has 2 O at 1.30 to 1.37 Å, where O had 4 Y at 2.17 to 2.27 Å (of which 4 Y are now 2.49 to 4.05 Å away), and lies 1.7 Å off the site, and one O atom has moved 0.7 Å towards the defect's site.", "At a charge of +3, DD-RSH-CAM leaves a force of 2.5 eV/Å, net of any in the perfect cell, on an atom of a localised state that misses being stable by 0.47 eV, so that state might gain up to some tenths of an eV by relaxing.", "No charge more positive than +4 was calculated, though it may reach one, so a level may be missing. Only the nearest neighbours are listed, so longer bonds may be left out."]}, "run_times": {"this_property": ["Our DFT code, r²SCAN DFPT permittivity and Born charges with their ground state (19 atoms, 81 k-points, further k-points of its own for the field's response): 16 s on 16 vCPUs (AMD EPYC).", "Our DFT code, RPA@r²SCAN dielectric matrix at one q-point with its ground state (19 atoms, 4 k-points, 1,045 empty bands, 150 eV screening cutoff): 25 s on 16 vCPUs (Intel Xeon).", "Our DFT code, DD-RSH-CAM single point (19 atoms, 54 k-points): 1.8 min on 16 vCPUs (Intel Xeon).", "Our DFT code, DD-RSH-CAM's screened stand-in single point with band energies (19 atoms, 54 k-points, bands at 1 k-point): 55 s on 16 vCPUs (AMD EPYC).", "Our DFT code, r²SCAN single point (19 atoms, 54 k-points): 7 s on 4 vCPUs (Intel Xeon).", "Our DFT code, HSE06 single point with band energies (19 atoms, 54 k-points, bands at 1 k-point): 68 s on 16 vCPUs (Intel Xeon).", "Our DFT code, r²SCAN single point with band energies (19 atoms, 100 k-points, bands at 4 k-points): 12 s on 4 vCPUs (Intel Xeon).", "Our DFT code, r²SCAN DFPT Γ-point phonons, permittivity and Born charges with their ground state (19 atoms, 81 k-points, further k-points of its own for the field's response): 54 s on 16 vCPUs (AMD EPYC).", "pydefect, finite-size charge corrections, 35 runs: 2 to 5 s each on 4 vCPUs, summing to 2.0 min.", "Its runs, timed or not, include those on the perfect crystal, and the semilocal search for the defect's structures."]}}